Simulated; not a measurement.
{"title": "First ligand exchange, on hydroxylated anatase TiO₂(001), with 4.7 terminal OH per nm²: SiH(NMe₂)₃ binds at O–H and loses NMe₂ as HNMe₂", "sort": "first ligand exchange", "process": "Steps of this sort occur in a precursor's half-cycle of atomic layer deposition. These molecules and this surface are one of many combinations that were calculated for comparison, and need not be a working process.", "equation": "O–H* + SiH(NMe₂)₃ → O–SiH(NMe₂)₂* + HNMe₂", "notation": "A star marks what is bound to the surface. NMe₂ is dimethylamido.", "surface": "hydroxylated anatase TiO₂(001), with 4.7 terminal OH per nm²", "molecules": ["SiH(NMe₂)₃, tris(dimethylamino)silane (3DMAS)", "HNMe₂, dimethylamine"], "series": [{"series": "on several surfaces: SiH(NMe₂)₃ binds at X–H and loses NMe₂ as HNMe₂", "what_changes": "the surface", "here": "hydroxylated anatase TiO₂(001), with 4.7 terminal OH per nm²"}, {"series": "on hydroxylated anatase TiO₂(001), with 4.7 terminal OH per nm²: a precursor of Si binds at O–H and loses NMe₂ as HNMe₂", "what_changes": "the rest of the precursor", "here": "SiH(NMe₂)₃"}], "method": {"slab": "The slab was cut from the bulk crystal, with 4 trilayers, of which the lowest 2 are held. Split water has opened every third row of its Ti–O–Ti bridges, at places that were sought with the learned potential PET-MAD and ranked in r²SCAN+rVV10. Its back has the same ending, which is held too. The cell has r²SCAN+rVV10's own lattice constants. The spacing of the opened rows is this cell's, and the slab leaves out the real clean face's reconstruction. One OH in six gives no hydrogen bond. For this record DFT relaxed all but the 63 held atoms of the slab's 126 (Ti₃₆H₁₂O₇₈), in a periodic cell of 11.33 by 11.33 Å at 90° (1.28 nm²) that is 30 Å high.", "dft": "Plane-wave PAW DFT in our DFT code, with a cutoff of 540 eV (around which the plane waves fade out), a 2×2 mesh of k-points shifted from Γ by 0.5 and 0.5 of a step, Gaussian smearing of 0.01 eV and a dipole correction. Each gas is one molecule in a box, at the same cutoff. Structures were converged on r²SCAN+rVV10's own forces, to 0.03 eV/Å unless a doubt says otherwise, by our optimiser, in which a learned potential only chooses the next point. Each energy is then a single point with a search for lower electronic states, magnetic ones included. The values in HSE06-D3(BJ), rev-vdW-DF2 and RPBE are such single points on r²SCAN+rVV10's structures, and not those methods' own minima or saddles. RPBE has no dispersion term, so can put a state that dispersion binds, as it does a large adsorbed molecule, far too high.", "search": "Paths were searched with the potential PET-MAD (PET-MAD-S 1.6, learned from r²SCAN without spin), with D3(BJ) added. From 16 choices of reacting atoms it relaxed 204 poses with the bonds half made, tried to climb from 32 of them to saddles, and drove the bonds from 20 other starts, and found 16 paths, repeats included. The choices were of these sorts: at an OH bonded to one Ti, with that group's own hydrogen; at an OH bonded to one Ti, with the proton of a neighbour, an OH bonded to one Ti. A second learned potential made 174 further searches for saddles and relaxed 200 poses of the adsorbed gas. 7 of the lowest paths were then tried in DFT. The record gives one that runs downhill from the gas if there is one, and otherwise the lowest, preferring those without side reactions. Each saddle has a negative curvature in DFT, and was followed down on both sides. A lower path, or another reaction altogether, may exist. Any barrier between the gas and the path's start wasn't searched for in DFT.", "zero_point_terms": "They are harmonic, from the vibrations of 16 atoms at and around the reacting bonds, with all the others held. Each is for r²SCAN+rVV10's own states, and needn't suit a method whose value is between others. None is given for a value whose free molecule isn't wholly among those atoms. ", "warnings": "The optimiser's points go through the program's interface for dynamics, which can warn of a trajectory's energy whenever the search jumps to an unrelated structure. A real change of electronic state at a given structure shows against its single point, and is then listed as a doubt."}, "known_errors": ["This sort of step missed our check against measurements. Against 4 measured apparent activation energies, of silanes with silica's OH and of water with Al–CH₃, with zero-point terms added, r²SCAN+rVV10 was off by 0.27 eV on average (31% of their mean size), and too low in 2. On the same structures the error was 0.26 eV (30%) in HSE06-D3(BJ), 0.28 eV (33%) in rev-vdW-DF2, 0.48 eV (56%) in RPBE. Of 5 differences over 0.3 eV between those cases, r²SCAN+rVV10 had the right sign in 3, and was off by 0.45 eV (55%) on average. One reference was measured in supercritical CO₂, and one is our slope through two measured rates. No barrier of a metal precursor, or on a nitride, was checked. As a rough test of energies, one molecule's ligand exchanges in r²SCAN+rVV10 released this share of a whole cycle's measured heat, which includes the film's condensation: 72% for Al₂O₃.", "In 97 random steps of this kind, searched with one potential, a second search with twice the tries found a path more than 0.1 eV lower, or one with no barrier, in 16, where barriers averaged 0.9 eV. Three slower ones hadn't ended, and neither search can find a mechanism that wasn't among its routes.", "On our structures, mostly of non-metals, VASP's single points repeated 133 of r²SCAN+rVV10's barriers to 0.008 eV on average (1% of their mean size), and 159 reaction energies to 0.012 eV (1%). A finer k-mesh moved such values by under 0.01 eV on average (under 1%), and by 0.17 eV at most.", "Energies are electronic ones, extrapolated to no smearing, with no zero-point, thermal or entropy terms and no spin–orbit coupling. They hold for this slab and coverage, and the slab's size wasn't varied for this case."], "doubts": ["Some of these results are doubtful; see the notes after them."], "reacting_bonds": {"site_and_mechanism": "at an OH bonded to one Ti, with that group's own hydrogen", "bonds_to_form": ["H122–N139", "Si127–O119"], "bonds_to_break": ["O119–H122"], "bonds_free_to_break_or_stay": ["Si127–N139"]}, "outcome": "One saddle was found on the path.", "values": [{"quantity": "barrier, for a later part of the step", "definition": "The energy of the saddle less that of the path's start.", "eV": {"r²SCAN+rVV10": 0.38, "HSE06-D3(BJ)": 0.41, "rev-vdW-DF2": 0.44, "RPBE": 0.86}, "agreement": "The slab's 3 methods with dispersion span 0.06 eV, or 16% of r²SCAN+rVV10's value.", "zero_point_term_to_add_eV": {"r²SCAN+rVV10": 0.04}}, {"quantity": "saddle's energy from the gas, for a later part of the step", "definition": "The energy of the saddle less that of the reactants apart. It's negative where the saddle lies below the gas's level.", "eV": {"r²SCAN+rVV10": -0.77, "HSE06-D3(BJ)": -0.78, "rev-vdW-DF2": -0.63, "RPBE": 0.72}, "agreement": "The slab's 3 methods with dispersion agree on the sign, and span 0.15 eV, or 19% of r²SCAN+rVV10's value. RPBE, without dispersion, has the opposite sign to r²SCAN+rVV10."}, {"quantity": "reverse barrier, for a part of the step", "definition": "The energy of the saddle less that of the path's end.", "eV": {"r²SCAN+rVV10": 0.47, "HSE06-D3(BJ)": 0.49, "rev-vdW-DF2": 0.4, "RPBE": 0.52}, "agreement": "The slab's 3 methods with dispersion span 0.09 eV, or 19% of r²SCAN+rVV10's value.", "zero_point_term_to_add_eV": {"r²SCAN+rVV10": 0.05}}, {"quantity": "reaction energy", "definition": "The energy of the products apart less that of the reactants apart. It's negative where the step releases energy. The surface after was relaxed from this path's end, and may not be in its lowest form.", "eV": {"r²SCAN+rVV10": -1.09, "HSE06-D3(BJ)": -1.17, "rev-vdW-DF2": -0.96, "RPBE": -0.51}, "agreement": "The slab's 3 methods with dispersion agree on the sign, and span 0.21 eV, or 19% of r²SCAN+rVV10's value. RPBE, without dispersion, has the same sign as r²SCAN+rVV10."}, {"quantity": "reaction energy to the lowest product found", "definition": "The same equation's energy, to the lowest product of a separate search over sites and conformers, which a learned potential proposed and DFT relaxed. No path to that product was calculated. This case's series take this value. Its route or site, before it relaxed: at an OH bonded to one Ti, with that group's own hydrogen. In it O119 is bonded to Si127 and Ti108; Si127 is bonded to H128, O119, N139 and N148.", "eV": {"r²SCAN+rVV10": -1.2, "HSE06-D3(BJ)": -1.26, "rev-vdW-DF2": -1.06, "RPBE": -0.55}, "agreement": "The slab's 3 methods with dispersion agree on the sign, and span 0.20 eV, or 17% of r²SCAN+rVV10's value. RPBE, without dispersion, has the same sign as r²SCAN+rVV10."}, {"quantity": "reaction energy before anything leaves", "definition": "The energy of the path's end less that of the reactants apart.", "eV": {"r²SCAN+rVV10": -1.23, "HSE06-D3(BJ)": -1.27, "rev-vdW-DF2": -1.03, "RPBE": 0.2}, "agreement": "The slab's 3 methods with dispersion agree on the sign, and span 0.24 eV, or 20% of r²SCAN+rVV10's value. RPBE, without dispersion, has the opposite sign to r²SCAN+rVV10."}, {"quantity": "desorption energy of what leaves", "definition": "The energy of the products apart less that of the path's end. It includes the surface's relaxation afterwards, and no barrier to it was searched for.", "eV": {"r²SCAN+rVV10": 0.14, "HSE06-D3(BJ)": 0.1, "rev-vdW-DF2": 0.06, "RPBE": -0.7}, "agreement": "The slab's 3 methods with dispersion agree on the sign, and span 0.08 eV, or 57% of r²SCAN+rVV10's value. RPBE, without dispersion, has the opposite sign to r²SCAN+rVV10.", "zero_point_term_to_add_eV": {"r²SCAN+rVV10": -0.05}}], "notes": ["No rate is given, since the barrier or the vibrations that were calculated don't support one."], "states": {"about": "All of these are r²SCAN+rVV10's, unless a key names another method. An atom's number is its place in the cell, and a bonded neighbour is any atom within about 1.3 times the sum of the covalent radii, which at a saddle can be a mere contact. Energies count from the surface before the step, with any arriving gas far away. An imaginary wavenumber is from DFT's curvature along a direction that the optimiser's model gave, so its size is a lower limit. Stiff vibrations are the harmonic ones above 1300 cm⁻¹, of the atoms around the reacting bonds alone. A slab's gap and edges are those of the whole thin slab at its k-points, surface states and underside included, so they aren't the material's own. Those points omit Γ, so they can overstate even the slab's gap, and serve only to compare states. Where a molecule has no bound empty level, its LUMO is a state of its box. The dipole is the whole cell's, and is positive where its positive end is on top.", "in_order": [{"state": "the surface before the step", "is": "a minimum", "lengths_Å": {"O119–H122": 0.99}, "stiff_vibrations_per_cm": [3107], "bonded_neighbours_Å": {"O119": "H122 0.99, Ti108 1.75", "H122": "O119 0.99"}, "bader_charges_e": {"O119": -1.13, "H122": 0.65}, "gap_eV": {"r²SCAN+rVV10": 3.1, "HSE06-D3(BJ)": 4.25}, "band_edges_from_the_vacuum_eV": {"r²SCAN+rVV10": {"highest_filled": -8.0, "lowest_empty": -4.9}, "HSE06-D3(BJ)": {"highest_filled": -8.79, "lowest_empty": -4.54}}, "dipole_e_Å": 0.01}, {"state": "the arriving gas", "is": "a molecule of SiC₆H₁₉N₃", "lengths_Å": {"Si127–N139": 1.72}, "bonded_neighbours_Å": {"Si127": "H128 1.49, N130 1.71, N148 1.72, N139 1.72", "N139": "C140 1.45, C138 1.45, Si127 1.72"}, "bader_charges_e": {"Si127": 3.12, "N139": -1.53}, "homo_lumo_gap_eV": {"r²SCAN+rVV10": 4.7, "HSE06-D3(BJ)": 5.07}}, {"state": "the path's start", "is": "a minimum", "energy_eV": -1.15, "lengths_Å": {"H122–N139": 1.08, "Si127–O119": 3.48, "O119–H122": 1.51, "Si127–N139": 1.85}, "bonded_neighbours_Å": {"O119": "Ti108 1.72", "H122": "N139 1.08", "Si127": "H128 1.48, N148 1.69, N130 1.70, N139 1.85", "N139": "H122 1.08, C140 1.48, C138 1.49, Si127 1.85"}, "bader_charges_e": {"O119": -1.11, "H122": 0.53, "Si127": 3.09, "N139": -1.4, "sum over the atoms from the gas": 0.34}, "gap_eV": {"r²SCAN+rVV10": 2.15, "HSE06-D3(BJ)": 3.19}, "dipole_e_Å": 1.29}, {"state": "the saddle", "is": "a saddle", "energy_eV": -0.77, "lengths_Å": {"H122–N139": 1.02, "Si127–O119": 1.97, "O119–H122": 2.1, "Si127–N139": 2.01}, "angles_deg": {"O119–H122–N139": 101, "Si127–N139–H122": 105, "H122–O119–Si127": 75, "N139–Si127–O119": 78}, "imaginary_wavenumber_per_cm": 42, "bonded_neighbours_Å": {"O119": "Ti108 1.77, Si127 1.97", "H122": "N139 1.02", "Si127": "H128 1.48, N148 1.72, N130 1.76, N139 2.01, O119 1.97", "N139": "H122 1.02, C140 1.48, C138 1.48, Si127 2.01"}, "bader_charges_e": {"O119": -1.25, "H122": 0.42, "Si127": 3.1, "N139": -1.23}, "gap_eV": {"r²SCAN+rVV10": 0.63, "HSE06-D3(BJ)": 1.63}, "dipole_e_Å": 0.57}, {"state": "the path's end", "is": "a minimum", "energy_eV": -1.23, "lengths_Å": {"H122–N139": 1.01, "Si127–O119": 1.69, "O119–H122": 2.54, "Si127–N139": 3.56}, "bonded_neighbours_Å": {"O119": "Si127 1.69, Ti108 1.83", "H122": "N139 1.01", "Si127": "H128 1.48, O119 1.69, N148 1.70, N130 1.70", "N139": "H122 1.01, C140 1.45, C138 1.45"}, "bader_charges_e": {"O119": -1.4, "H122": 0.34, "Si127": 3.15, "N139": -1.03}, "gap_eV": {"r²SCAN+rVV10": 0.42, "HSE06-D3(BJ)": 1.4}, "dipole_e_Å": 0.2}, {"state": "the surface after the step", "is": "a minimum", "lengths_Å": {"Si127–O119": 1.68}, "stiff_vibrations_per_cm": [2200], "bonded_neighbours_Å": {"O119": "Si127 1.68, Ti108 1.83", "Si127": "H128 1.48, O119 1.68, N148 1.69, N130 1.70"}, "bader_charges_e": {"O119": -1.4, "Si127": 3.14}, "gap_eV": {"r²SCAN+rVV10": 0.78, "HSE06-D3(BJ)": 1.79}, "band_edges_from_the_vacuum_eV": {"r²SCAN+rVV10": {"highest_filled": -5.38, "lowest_empty": -4.6}, "HSE06-D3(BJ)": {"highest_filled": -6.05, "lowest_empty": -4.27}}, "dipole_e_Å": 0.22}, {"state": "the leaving gas", "is": "a molecule of C₂H₇N", "lengths_Å": {"H122–N139": 1.01}, "bonded_neighbours_Å": {"H122": "N139 1.01", "N139": "H122 1.01, C138 1.45, C140 1.45"}, "bader_charges_e": {"H122": 0.34, "N139": -1.03}, "homo_lumo_gap_eV": {"r²SCAN+rVV10": 5.16, "HSE06-D3(BJ)": 5.61}}]}, "structures": {"about": "Positions in Å of the reacting groups and the atoms that hold them, with the vacuum along +z. The slab is periodic in its plane, so two bonded atoms may be printed a cell apart. The minima and saddles are r²SCAN+rVV10's.", "the path's start": "Ti108 7.55 6.07 15.54; O119 7.60 5.01 16.89; H122 8.11 5.50 18.22; Si127 6.82 6.61 19.88; H128 6.39 7.49 18.77; C129 7.25 9.04 21.11; N130 7.15 7.59 21.22; C131 7.49 7.08 22.53; H132 6.59 9.53 21.83; H133 6.98 9.37 20.11; H134 8.28 9.38 21.32; H135 7.37 6.00 22.56; H136 6.84 7.51 23.30; H137 8.52 7.33 22.80; C138 9.34 7.01 18.90; N139 8.38 5.91 19.18; C140 9.03 4.83 19.96; H141 8.86 7.76 18.27; H142 10.21 6.60 18.38; H143 9.66 7.47 19.85; H144 9.93 4.51 19.42; H145 8.35 4.00 20.08; H146 9.32 5.21 20.94; C147 4.81 5.40 21.30; N148 5.89 5.26 20.34; C149 5.74 4.06 19.52; H150 4.91 6.33 21.86; H151 4.83 4.56 22.01; H152 3.83 5.40 20.81; H153 4.74 4.02 19.07; H154 6.45 4.04 18.70; H155 5.87 3.16 20.13", "the saddle": "Ti108 7.53 6.05 15.59; O119 7.48 5.14 17.12; H122 9.25 5.33 18.23; Si127 6.92 5.98 18.81; H128 6.06 6.76 17.90; C129 6.36 8.55 19.77; N130 6.73 7.19 20.07; C131 6.92 6.99 21.49; H132 5.46 8.86 20.33; H133 6.14 8.66 18.70; H134 7.15 9.27 20.02; H135 7.08 5.94 21.71; H136 6.04 7.33 22.05; H137 7.78 7.56 21.89; C138 9.51 7.24 18.84; N139 8.92 5.90 19.02; C140 9.44 5.28 20.26; H141 9.17 7.67 17.90; H142 10.60 7.16 18.82; H143 9.18 7.87 19.66; H144 10.51 5.11 20.14; H145 8.93 4.34 20.45; H146 9.27 5.95 21.09; C147 5.03 4.62 20.22; N148 6.34 4.56 19.59; C149 6.76 3.20 19.38; H150 4.70 5.65 20.32; H151 5.07 4.17 21.23; H152 4.28 4.06 19.64; H153 6.11 2.65 18.69; H154 7.77 3.15 18.97; H155 6.77 2.66 20.34", "the path's end": "Ti108 7.56 6.05 15.58; O119 7.43 5.22 17.21; H122 9.67 4.80 18.32; Si127 6.37 5.63 18.45; H128 5.20 6.19 17.76; C129 6.68 8.27 19.17; N130 6.86 6.88 19.50; C131 7.36 6.66 20.84; H132 6.11 8.78 19.96; H133 6.12 8.37 18.24; H134 7.63 8.80 19.05; H135 7.55 5.60 21.01; H136 6.63 7.01 21.59; H137 8.29 7.20 21.01; C138 10.29 6.48 19.24; N139 9.80 5.11 19.28; C140 10.73 4.22 19.95; H141 9.59 7.10 18.67; H142 11.29 6.57 18.79; H143 10.34 6.87 20.26; H144 11.75 4.26 19.54; H145 10.38 3.19 19.89; H146 10.79 4.50 21.01; C147 4.65 4.09 19.87; N148 5.96 4.18 19.24; C149 6.86 3.13 19.65; H150 3.99 4.88 19.51; H151 4.72 4.18 20.97; H152 4.18 3.13 19.64; H153 6.51 2.15 19.30; H154 7.86 3.30 19.26; H155 6.94 3.09 20.75"}, "notes_on_the_results": {"doubts": ["At the path's start O119–H122 parted already. No saddle was located for that, and one may lie higher.", "Another proposed path, which might be lower, came to nothing in DFT. The path has a hump, at which no saddle was found.", "One of the potential's lowest adsorbed complexes reacted as DFT relaxed it, by this step or another, so there may be a way with no barrier, or a deeper well before the saddle."]}, "run_times": ["search for the step's paths with the learned potential PET-MAD and D3(BJ) (155 atoms): 14,241 s on 16 vCPUs (AMD EPYC).", "first guesses at the step's saddles with the learned potential PET-MAD and D3(BJ) (155 atoms): 680 s on 16 vCPUs (AMD EPYC).", "searches for saddles and their ends with a learned potential, and not DFT, 3 runs (155 atoms): 40 to 281 s each on one shared H100.", "turning groups about their bonds, with no energies: 4 s on 4 vCPUs (AMD EPYC).", "relaxations with a learned potential, and not DFT, 2 runs (145 to 155 atoms): 48 to 56 s each on one shared H100.", "checks of the proposed structures with the learned potential PET-MAD and D3(BJ), 2 runs (155 atoms): 88 to 629 s each on 8 vCPUs (AMD EPYC, Intel Xeon).", "r²SCAN+rVV10 relaxation in our DFT code, with the learned potential PET-MAD choosing the steps, 11 runs (126 to 155 atoms): 88 to 1,425 s each on 16 vCPUs (AMD EPYC, Intel Xeon).", "r²SCAN+rVV10 single point in our DFT code, with a search for lower electronic states, 14 runs (126 to 155 atoms): 220 to 1,472 s each on 16 vCPUs (AMD EPYC, AMD EPYC 9755, Intel Xeon, Intel Xeon 6975P-C).", "r²SCAN+rVV10 relaxation of a molecule in our DFT code, with the learned potential PET-MAD choosing the steps, 3 runs (10 to 29 atoms): 17 to 43 s each on 8 vCPUs (AMD EPYC).", "r²SCAN+rVV10 single point of a molecule in our DFT code, with a search for lower electronic states, 3 runs (10 to 29 atoms): 19 to 45 s each on 8 vCPUs (AMD EPYC, AMD EPYC 9755).", "r²SCAN+rVV10 search for saddles and their ends in our DFT code, with the learned potential PET-MAD choosing the steps (155 atoms): 21,611 s on 16 vCPUs (AMD EPYC).", "search for the lowest product with the learned potential PET-MAD and D3(BJ) (155 atoms): 1,034 s on 16 vCPUs (AMD EPYC).", "rev-vdW-DF2 single point in our DFT code, with a search for lower electronic states, 2 runs (126 to 145 atoms): 188 to 248 s each on 16 vCPUs (AMD EPYC).", "RPBE single point in our DFT code, with a search for lower electronic states, 2 runs (126 to 145 atoms): 148 to 149 s each on 16 vCPUs (AMD EPYC).", "HSE06-D3(BJ) single point in our DFT code, with a search for lower electronic states (145 atoms): 39 s on one H100.", "rev-vdW-DF2 single point of a molecule in our DFT code, with a search for lower electronic states, 2 runs (10 to 29 atoms): 20 to 37 s each on 8 vCPUs (AMD EPYC, AMD EPYC 9755).", "RPBE single point of a molecule in our DFT code, with a search for lower electronic states, 2 runs (10 to 29 atoms): 9 to 26 s each on 8 vCPUs (AMD EPYC).", "HSE06-D3(BJ) single point of a molecule in our DFT code, with a search for lower electronic states (29 atoms): 10 s on one H200.", "HSE06-D3(BJ) single point of a molecule in our DFT code, with a search for lower electronic states (10 atoms): 23 s on 8 vCPUs (AMD EPYC 9755).", "HSE06-D3(BJ) single point in our DFT code, with a search for lower electronic states (126 atoms): 33 s on one H200.", "rev-vdW-DF2 single points on 4 structures in our DFT code, with a search for lower electronic states (155 atoms): 1,404 s on 16 vCPUs (Intel Xeon).", "RPBE single points on 4 structures in our DFT code, with a search for lower electronic states (155 atoms): 1,860 s on 16 vCPUs (Intel Xeon).", "HSE06-D3(BJ) single points on 4 structures in our DFT code, with a search for lower electronic states (155 atoms): 165 s on one H100.", "r²SCAN+rVV10 force constants by finite differences in our DFT code, 5 runs (126 to 155 atoms): 897 to 3,285 s each on 16 vCPUs (AMD EPYC, Intel Xeon).", "r²SCAN+rVV10 force constants by finite differences in our DFT code, 2 runs (10 to 29 atoms): 463 to 1,021 s each on 8 vCPUs (AMD EPYC, AMD EPYC 9755)."]}